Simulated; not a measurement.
{"material": "amorphous Sn₆₉In₂₃Al₈ oxide", "family": "amorphous oxide semiconductors", "design": {"base": "Sn", "second": "Al", "second_percent": 8, "third": "In", "third_percent": 23, "fourth": null, "fourth_percent": 0}, "nominal_atomic_percent": {"Al": 2.81, "In": 8.08, "O": 64.85, "Sn": 24.25}, "method": "One cell of this glass, which learned potentials quenched from the melt and DFT then relaxed. One cell's values scatter about the glass's. Springs kept the hot anions from pairing. So fast a quench leaves more disorder than a real glass has, and the composition may really crystallise or unmix. VASP then calculated the cells in r²SCAN+rVV10 at one k-point, without spin. A cell counts as relaxed if no force is over 0.15 eV/Å. A learned potential proposes how the ions follow a strain or a field, and directions in which it slides are pinned. That can leave one cell's modulus a fifth too high. The moduli are Voigt's averages, an upper bound. Neighbours are counted within 1.32 times the cation's usual distance to its three nearest anions, and their means are over the cations. The mean bond length averages each kind of bond's median. The formation energy is from the elements' crystals and molecules, whose runs had their own cutoff and k-meshes, with no correction. The electrons' responses are plain r²SCAN's. ε∞ is from our DFT code, by perturbation theory on a 3×3×3 mesh, with the cells as VASP had relaxed them. The ions' part of κ is VASP's, with Born charges from a finite field at one k-point. The spectrum is VASP's, of independent electrons on a 3×3×3 mesh, with the empty bands raised by HSE06's shift. Tauc's line is fitted where α is 30,000 to 200,000 per cm, and no gap is given where it ends well below the cells' lowest transitions. The index is at 633 nm, from our DFT code's ε∞, with that spectrum's dispersion.", "check_against_measurements": {"summary": "Against measurements on dense films and bulk glasses of oxides and oxynitrides, this method's mean error, and its root-mean-square error in a change, were: density 1% low and 5% (45 cases); Young's modulus 18% low and 21% (29 cases); index 1% high and 3% (34 cases); dielectric constant κ 3% low and 37% (76 cases); Tauc gap 13% low and 23% (31 cases, and 1 with no value). Over amorphous materials of all sorts, they were 1% high and 2% for 50 bond lengths, and 1% high and 13% for 53 coordination numbers. No formation energy or thermal conductivity was compared. Those cases had ε∞ from VASP's finite field at one k-point, so the index and κ with our DFT code's ε∞ haven't been compared with measurements.", "properties": {"density": {"bar": "met", "least_change_taken_as_resolved": "12%"}, "Young's modulus": {"bar": "missed, with an error in a change of 21% (23% among films), against a bar of 11% and 64% for predicting no change", "least_change_taken_as_resolved": "26%"}, "refractive index": {"bar": "missed, with an error in a change of 4.1% among films, against a bar of 3.5% and 19% for predicting no change", "least_change_taken_as_resolved": "7%"}, "dielectric constant κ": {"bar": "missed, with an error in a change of 37% (45% among films), against a bar of 15% and 90% for predicting no change", "least_change_taken_as_resolved": "57%"}, "mean bond length": {"bar": "missed, with an error in a change of 2.7% among films, against a bar of 2% and 22% for predicting no change", "least_change_taken_as_resolved": "4%"}, "mean coordination number": {"bar": "missed, with an error in a change of 13% (15% among films), against a bar of 10% and 69% for predicting no change", "least_change_taken_as_resolved": "17%"}}}, "atoms_in_the_cell": {"Al": 2, "In": 8, "O": 63, "Sn": 24}, "density_g_per_cm3": 6.476, "youngs_modulus_gpa": 118.698, "mean_coordination": 5.588, "mean_bond_length_angstrom": 2.069, "formation_energy_ev_per_atom": -1.809, "static_dielectric_constant": 16.019, "refractive_index": 2.135, "bulk_modulus_gpa": 115.966, "shear_modulus_gpa": 44.643, "electronic_dielectric_constant": 4.308, "hse06_gap_between_levels_at_gamma_ev": 2.262, "failures": [], "structure_from_the_learned_potential": {"cubic_cell_side_angstrom": 10.757, "positions_angstrom": {"Al": [[4.849, 5.69, 0.668], [8.378, 0.453, 5.106]], "In": [[1.783, 5.383, 7.778], [0.994, 7.052, 3.875], [2.817, 3.518, 4.932], [5.323, 2.438, 10.463], [1.968, 3.863, 0.324], [9.78, 7.554, 8.511], [7.145, 8.177, 6.249], [10.616, 2.386, 6.38]], "O": [[8.6, 6.059, 7.517], [3.078, 5.62, 0.864], [7.606, 8.373, 2.664], [9.547, 3.685, 4.96], [6.136, 1.182, 8.848], [5.854, 7.417, 4.682], [1.559, 10.712, 10.73], [5.488, 9.04, 9.823], [0.664, 7.009, 7.216], [7.139, 10.491, 0.356], [3.339, 5.078, 6.378], [0.765, 8.821, 5.118], [10.115, 0.62, 5.451], [3.936, 2.174, 6.49], [4.187, 4.926, 3.918], [6.861, 4.648, 4.136], [5.869, 6.71, 7.359], [3.071, 7.475, 4.139], [5.721, 6.785, 1.786], [5.186, 9.448, 2.253], [4.331, 0.852, 0.734], [8.553, 5.367, 2.354], [0.083, 7.311, 10.376], [8.396, 6.715, 4.958], [2.975, 6.377, 9.164], [8.269, 0.267, 3.25], [8.207, 2.605, 0.013], [5.542, 6.288, 9.899], [2.587, 10.399, 6.165], [9.804, 2.265, 2.354], [5.299, 4.065, 1.137], [8.423, 9.429, 5.192], [0.899, 1.19, 7.915], [4.132, 2.343, 3.599], [6.442, 3.664, 9.224], [5.806, 9.654, 7.263], [10.7, 4.789, 1.128], [8.144, 7.806, 0.08], [7.994, 8.574, 8.168], [3.709, 0.516, 8.491], [3.538, 7.811, 6.733], [8.656, 5.386, 10.043], [1.678, 7.736, 1.965], [5.384, 10.752, 4.682], [0.779, 4.63, 9.469], [2.778, 8.858, 8.909], [3.364, 3.088, 9.668], [1.788, 2.61, 1.936], [2.875, 10.479, 3.165], [3.528, 8.503, 0.512], [7.459, 1.463, 6.148], [8.719, 0.602, 8.64], [10.042, 7.535, 2.72], [9.331, 3.218, 7.986], [6.909, 4.131, 6.918], [0.247, 10.391, 2.928], [0.275, 2.171, 10.384], [9.79, 0.08, 0.608], [0.131, 9.376, 8.297], [1.368, 2.043, 4.717], [6.377, 1.879, 2.262], [0.994, 4.996, 3.973], [1.536, 3.506, 6.937]], "Sn": [[7.481, 2.363, 7.92], [4.782, 0.603, 2.868], [3.469, 10.286, 10.213], [3.377, 8.61, 2.561], [7.144, 6.532, 3.345], [10.25, 4.077, 3.013], [6.53, 8.612, 0.946], [1.698, 8.772, 7.069], [5.522, 3.632, 3.083], [8.279, 4.933, 5.798], [4.489, 7.636, 8.556], [10.602, 0.304, 9.4], [4.29, 6.438, 5.359], [7.084, 10.162, 8.981], [9.287, 9.258, 3.349], [2.643, 2.171, 8.047], [0.62, 1.09, 1.478], [1.263, 0.051, 4.628], [6.988, 5.482, 8.666], [4.575, 0.259, 6.45], [8.204, 1.209, 1.418], [9.439, 6.521, 0.912], [9.763, 3.693, 9.988], [2.031, 7.183, 0.03]]}}, "structure_relaxed_by_dft": {"cubic_cell_side_angstrom": 10.739, "positions_angstrom": {"Al": [[4.843, 5.686, 0.665], [8.357, 0.447, 5.09]], "In": [[1.784, 5.372, 7.759], [0.995, 7.038, 3.873], [2.807, 3.523, 4.907], [5.308, 2.433, 10.436], [1.963, 3.869, 0.328], [9.762, 7.531, 8.494], [7.134, 8.166, 6.238], [10.592, 2.376, 6.369]], "O": [[8.596, 6.031, 7.505], [3.074, 5.62, 0.861], [7.603, 8.36, 2.655], [9.548, 3.687, 4.949], [6.107, 1.172, 8.807], [5.851, 7.408, 4.667], [1.561, 10.691, 10.722], [5.47, 9.037, 9.806], [0.664, 6.998, 7.195], [7.123, 10.477, 0.353], [3.332, 5.07, 6.357], [0.76, 8.811, 5.108], [10.094, 0.617, 5.432], [3.927, 2.18, 6.48], [4.19, 4.935, 3.895], [6.858, 4.627, 4.132], [5.855, 6.689, 7.338], [3.067, 7.473, 4.145], [5.714, 6.775, 1.786], [5.183, 9.433, 2.263], [4.328, 0.853, 0.739], [8.542, 5.349, 2.348], [0.078, 7.307, 10.36], [8.388, 6.702, 4.951], [2.986, 6.355, 9.144], [8.249, 0.26, 3.244], [8.196, 2.601, 0.009], [5.544, 6.296, 9.888], [2.589, 10.386, 6.15], [9.78, 2.253, 2.347], [5.286, 4.058, 1.13], [8.417, 9.406, 5.189], [0.893, 1.175, 7.902], [4.119, 2.343, 3.593], [6.424, 3.661, 9.207], [5.785, 9.62, 7.256], [10.7, 4.794, 1.132], [8.128, 7.797, 0.081], [7.974, 8.546, 8.163], [3.686, 0.507, 8.482], [3.529, 7.807, 6.723], [8.636, 5.378, 10.034], [1.669, 7.73, 1.957], [5.384, 10.734, 4.685], [0.777, 4.635, 9.45], [2.745, 8.829, 8.918], [3.355, 3.086, 9.653], [1.756, 2.632, 1.957], [2.865, 10.462, 3.153], [3.543, 8.479, 0.518], [7.432, 1.45, 6.136], [8.699, 0.601, 8.622], [10.024, 7.509, 2.719], [9.312, 3.211, 7.969], [6.882, 4.118, 6.894], [0.249, 10.368, 2.916], [0.282, 2.167, 10.366], [9.766, 0.074, 0.604], [0.118, 9.356, 8.286], [1.362, 2.045, 4.7], [6.374, 1.88, 2.271], [1.026, 4.977, 3.97], [1.522, 3.499, 6.927]], "Sn": [[7.46, 2.361, 7.902], [4.78, 0.602, 2.873], [3.468, 10.265, 10.206], [3.374, 8.593, 2.561], [7.138, 6.518, 3.336], [10.267, 4.052, 3.005], [6.514, 8.6, 0.946], [1.69, 8.766, 7.06], [5.512, 3.628, 3.075], [8.262, 4.916, 5.785], [4.484, 7.631, 8.537], [10.579, 0.298, 9.386], [4.291, 6.43, 5.353], [7.072, 10.143, 8.968], [9.28, 9.237, 3.349], [2.63, 2.17, 8.035], [0.621, 1.086, 1.478], [1.266, 0.056, 4.615], [6.976, 5.476, 8.653], [4.574, 0.268, 6.451], [8.185, 1.207, 1.414], [9.424, 6.51, 0.913], [9.749, 3.689, 9.964], [2.03, 7.183, 0.018]]}}, "run_times": ["r²SCAN response to a field in our DFT code, 4 runs (97 to 102 atoms): 27 to 30 s each on one H100."]}